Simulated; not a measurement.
{"material": "amorphous SiO₂/largely crystalline HfO₂ with an oxide layer of 75% Pm and 25% Eu", "family": "dipole layers between amorphous silica and largely crystalline hafnia", "design": {"dopant": "Eu", "codopant": "Pm", "share": 75}, "added_cations_1e14_per_cm2": {"Eu": 1.81, "Pm": 5.44}, "method": "Learned potentials made this structure. NEP89 quenched the two films, and PET-MAD relaxed them, and then, with every mass set to 25 u, melted the middle of the stack at 5000 K, held it at 3200 K for 4.5 ps, cooled it to 1400 K in 9 ps and then to 100 K, and relaxed it. r²SCAN in VASP at 420 eV (PAW, Γ point, dipole correction) then relaxed it for up to 12 steps, towards 0.12 eV/Å. Atoms tagged 0 stayed where the potentials put them, and those tagged 2 moved as one body. A threshold shift is the vacuum step of a blank, which is the same stack with a layer of HfO₂, less this stack's. The learned potential is poor for open 4f shells, so it melted Y in place of Eu, and only the DFT relaxation tells the two apart. There Eu is trivalent, with its 4f electrons held in the core, so their levels are left out of the gap. The learned potential is poor for open 4f shells, so it melted La in place of Pm, and only the DFT relaxation tells the two apart. There Pm is trivalent, with its 4f electrons held in the core, so their levels are left out of the gap. Our DFT code has no PAW file of Eu, Gd or Yb with 4f in the core, so VASP calculated these cells. The undoped ones are our DFT code's.", "check_against_measurements": "This method missed its check: for six elements, differences between mean shifts were 0.32 V off, where 0.25 was allowed and predicting no change gives 0.44. That supports a large change's direction, and not its size. The other quantities are unchecked. No measured shift was compared for Eu. No measured shift was compared for Pm.", "limits": "There is no silicon channel, gate metal or fixed charge, and the layer was put at the interface by hand. The potentials have no explicit long-range electrostatics. PET-MAD's energies favour large dipoles more than r²SCAN's do, so it probably exaggerates differences between layers. The slab's free faces can set its gap. The melt's height is fixed by an assumed volume for each oxide, which the added thickness mostly repeats.", "note": "This is one small glass. Its step scatters from glass to glass by 0.6 to 1.2 V, depending on the layer, so only the mean of many is a prediction. A state's shares are of its weight inside VASP's PAW spheres, and another division would give other shares.", "caution": "Some of these results are doubtful; see the notes after them.", "zero_of_the_shifts": "The blank only adds HfO₂ to HfO₂, which should shift nothing, yet its vacuum step lies 0.26 ± 0.05 V from that of the stack with no layer, for an unknown cause. So the zero of these shifts is unsure by about that much, and those from the blank were mostly more negative than the measured ones.", "threshold_shift_of_all_cells_V": {"mean": -0.5, "standard_error": 0.063, "cells": 128, "mean_from_the_stack_with_no_layer": -0.236}, "r2SCAN": {"vacuum_step_hafnia_less_silica_eV": -0.288, "slab_gap_eV": 3.506, "highest_filled_state_shares": {"O": 0.95, "Si": 0.0, "Hf": 0.05, "Pm": 0.0, "Eu": 0.0}, "lowest_empty_state_shares": {"O": 0.11, "Si": 0.01, "Hf": 0.02, "Pm": 0.72, "Eu": 0.14}, "threshold_shift_V": -0.883, "largest_force_left_eV_per_angstrom": 0.18, "dopants": {"Eu": {"effective_coordination_number": 5.67, "oxygen_bond_angstrom": 2.34, "share_of_its_oxygens_on_Si": 0.54, "share_of_its_oxygens_on_Hf": 0.54}, "Pm": {"effective_coordination_number": 4.98, "oxygen_bond_angstrom": 2.354, "share_of_its_oxygens_on_Si": 0.59, "share_of_its_oxygens_on_Hf": 0.52}}, "Si_O_Si_bridges": 39, "oxygens_on_one_Si": 18, "O_O_bonds": 0}, "structure_from_the_learned_potentials": {"cell_angstrom": [10.5, 10.5, 29.0], "elements": "O O O O O Si Si O O O O O O O Si O O Si O O O Si Si Si Si O O Si O O O Si O Si O O O O O O O Si O O O Si O Si O O Si Si O O Si O Si O O Si Si O O O Si O Si O O Si O Si Hf Hf Hf Hf Hf O O O O Hf O O Hf O Hf Hf Hf O O O O Hf O Hf O O O O O O O O O O O O O O O Hf Hf O Hf O Hf O O O Hf O Hf O O O O Hf O Hf O Hf Hf Hf O O O O O O O O O Hf O Pm O O O O Pm O O Eu Pm Pm O O Pm O Pm O O Eu", "tags": "11101111001111100001111010001011000001101101100001000001001011000110000121212121212221212211122211122221221121121221221211112211111121221221221111111111111111111111", "positions_angstrom": [[1.519, 5.757, 14.552], [2.425, 7.711, 10.279], [2.205, 4.91, 9.901], [6.349, 4.383, 5.606], [6.856, 9.028, 9.0], [2.935, 6.347, 15.154], [1.873, 6.282, 10.786], [5.809, 7.749, 11.573], [3.03, 7.819, 5.958], [0.044, 4.913, 8.336], [0.116, 0.226, 9.883], [7.795, 0.811, 10.834], [9.806, 8.164, 12.37], [5.745, 5.057, 11.341], [1.371, 0.5, 10.913], [4.617, 9.996, 6.126], [5.6, 1.878, 5.612], [1.66, 4.864, 8.392], [2.139, 3.711, 7.36], [0.226, 6.268, 10.826], [8.118, 6.512, 11.089], [8.076, 2.327, 10.382], [2.462, 8.941, 9.236], [7.954, 4.515, 5.87], [6.509, 6.434, 10.83], [3.749, 8.804, 8.307], [10.024, 2.492, 7.292], [2.183, 3.877, 5.739], [7.232, 2.695, 9.031], [4.959, 3.397, 7.685], [1.467, 10.143, 12.301], [9.601, 0.622, 16.746], [3.728, 3.622, 5.309], [8.817, 10.15, 6.006], [9.662, 0.844, 5.274], [1.021, 2.878, 5.144], [1.15, 9.013, 8.305], [7.411, 3.155, 11.655], [6.326, 6.5, 9.207], [2.187, 6.271, 7.797], [1.989, 2.564, 14.268], [5.762, 3.436, 11.609], [5.723, 0.973, 8.085], [9.526, 8.35, 9.684], [2.69, 10.342, 10.054], [6.803, 7.678, 8.157], [1.872, 5.429, 5.331], [10.202, 9.527, 8.788], [5.679, 7.827, 6.988], [1.696, 1.988, 11.435], [5.149, 3.364, 6.058], [10.038, 2.383, 5.664], [9.385, 9.998, 7.507], [8.171, 4.303, 7.485], [5.798, 0.552, 6.502], [5.082, 2.578, 10.277], [9.48, 3.697, 8.234], [8.848, 3.365, 5.124], [0.228, 1.184, 15.69], [4.233, 8.568, 6.793], [9.509, 7.395, 11.022], [9.429, 3.083, 9.803], [7.244, 10.468, 6.123], [8.555, 5.945, 5.353], [9.135, 7.288, 6.073], [2.412, 5.884, 12.208], [5.685, 2.482, 8.764], [8.223, 7.359, 7.432], [0.26, 7.228, 6.25], [1.817, 6.752, 6.286], [8.934, 8.699, 5.271], [0.839, 2.673, 15.422], [0.872, 1.357, 23.44], [4.937, 4.745, 19.668], [3.466, 3.108, 22.355], [9.815, 8.521, 19.194], [8.714, 6.607, 22.332], [1.409, 3.337, 16.774], [2.35, 4.856, 22.06], [6.112, 6.604, 19.719], [7.595, 4.858, 22.047], [2.458, 2.916, 18.49], [4.837, 3.112, 23.828], [7.279, 10.102, 23.865], [6.131, 1.356, 23.451], [8.132, 5.704, 16.014], [3.467, 6.609, 22.352], [6.06, 5.212, 15.716], [8.712, 10.107, 22.331], [2.023, 3.105, 23.876], [9.796, 7.606, 15.255], [1.245, 8.289, 19.011], [4.979, 10.197, 12.833], [6.132, 4.857, 23.448], [10.081, 3.107, 23.807], [0.876, 4.855, 23.442], [2.518, 10.117, 14.987], [9.451, 1.726, 17.948], [0.678, 5.736, 18.348], [4.876, 1.364, 21.87], [4.877, 8.358, 21.868], [7.28, 6.608, 23.863], [2.022, 6.608, 23.869], [0.934, 3.336, 19.765], [7.596, 8.357, 22.044], [10.124, 1.361, 21.85], [6.063, 2.941, 19.627], [8.942, 3.044, 20.24], [10.124, 8.361, 21.852], [6.058, 4.767, 17.786], [3.94, 1.532, 18.022], [6.133, 8.355, 23.447], [7.478, 6.293, 18.283], [7.28, 3.108, 23.865], [0.875, 8.358, 23.44], [3.6, 6.581, 20.235], [3.465, 10.11, 22.351], [4.836, 10.11, 23.823], [1.492, 1.076, 18.825], [2.021, 10.108, 23.872], [2.482, 6.731, 18.508], [9.006, 6.674, 20.028], [4.924, 1.206, 19.762], [3.707, 10.078, 20.278], [10.082, 6.608, 23.806], [4.836, 6.609, 23.828], [3.389, 4.808, 18.349], [5.027, 8.495, 19.752], [3.862, 8.286, 18.188], [5.358, 8.236, 13.543], [8.74, 4.662, 18.207], [10.025, 4.785, 19.73], [8.713, 3.108, 22.332], [10.304, 1.514, 19.787], [2.348, 1.36, 22.057], [10.124, 4.856, 21.854], [4.096, 5.276, 15.407], [2.351, 8.361, 22.059], [4.874, 4.862, 21.869], [6.109, 10.138, 19.338], [10.08, 10.113, 23.805], [7.595, 1.357, 22.054], [9.271, 10.202, 20.108], [7.819, 7.767, 15.614], [6.461, 6.677, 14.247], [0.997, 8.413, 13.896], [3.636, 3.068, 20.246], [6.262, 7.122, 16.816], [6.533, 3.192, 15.465], [8.52, 7.931, 17.708], [1.107, 4.069, 12.703], [8.15, 0.715, 16.023], [6.774, 9.254, 14.585], [3.042, 0.861, 13.36], [5.78, 10.134, 10.48], [7.359, 2.748, 17.741], [2.278, 7.075, 16.474], [5.11, 2.688, 12.862], [2.376, 9.965, 17.368], [3.568, 7.558, 14.206], [6.84, 1.323, 14.146], [10.236, 3.696, 14.784], [10.253, 9.804, 17.408], [10.369, 5.574, 16.172]]}, "structure_after_r2SCAN": {"cell_angstrom": [10.5, 10.5, 29.0], "elements": "O O O O O Si Si O O O O O O O Si O O Si O O O Si Si Si Si O O Si O O O Si O Si O O O O O O O Si O O O Si O Si O O Si Si O O Si O Si O O Si Si O O O Si O Si O O Si O Si Hf Hf Hf Hf Hf O O O O Hf O O Hf O Hf Hf Hf O O O O Hf O Hf O O O O O O O O O O O O O O O Hf Hf O Hf O Hf O O O Hf O Hf O O O O Hf O Hf O Hf Hf Hf O O O O O O O O O Hf O Pm O O O O Pm O O Eu Pm Pm O O Pm O Pm O O Eu", "tags": "11101111001111100001111010001011000001101101100001000001001011000110000121212121212221212211122211122221221121121221221211112211111121221221221111111111111111111111", "positions_angstrom": [[1.4, 6.014, 14.168], [2.47, 7.746, 10.285], [2.179, 4.902, 9.894], [6.349, 4.383, 5.606], [6.886, 9.04, 8.957], [2.851, 6.479, 14.813], [2.015, 6.295, 10.818], [5.853, 7.844, 11.441], [3.03, 7.819, 5.958], [0.044, 4.913, 8.336], [0.075, 0.259, 9.842], [7.779, 0.81, 10.798], [9.759, 8.303, 12.35], [5.806, 5.102, 11.328], [1.333, 0.552, 10.856], [4.617, 9.996, 6.126], [5.6, 1.878, 5.612], [1.66, 4.864, 8.392], [2.139, 3.711, 7.36], [0.358, 6.323, 11.028], [8.178, 6.521, 11.078], [8.059, 2.333, 10.375], [2.465, 8.974, 9.236], [7.954, 4.515, 5.87], [6.565, 6.476, 10.809], [3.749, 8.804, 8.307], [10.024, 2.492, 7.292], [2.183, 3.877, 5.739], [7.211, 2.705, 9.031], [4.959, 3.397, 7.685], [1.419, 10.184, 12.233], [9.541, 0.819, 16.488], [3.728, 3.622, 5.309], [8.817, 10.15, 6.006], [9.662, 0.844, 5.274], [1.021, 2.878, 5.144], [1.15, 9.013, 8.305], [7.378, 3.124, 11.662], [6.369, 6.482, 9.186], [2.187, 6.271, 7.797], [2.052, 2.757, 14.15], [5.741, 3.49, 11.597], [5.723, 0.973, 8.085], [9.599, 8.302, 9.67], [2.661, 10.402, 10.01], [6.803, 7.678, 8.157], [1.872, 5.429, 5.331], [10.202, 9.527, 8.788], [5.679, 7.827, 6.988], [1.623, 2.052, 11.365], [5.149, 3.364, 6.058], [10.038, 2.383, 5.664], [9.385, 9.998, 7.507], [8.171, 4.303, 7.485], [5.798, 0.552, 6.502], [5.063, 2.618, 10.275], [9.48, 3.697, 8.234], [8.848, 3.365, 5.124], [0.21, 1.396, 15.492], [4.233, 8.568, 6.793], [9.565, 7.423, 11.061], [9.407, 3.096, 9.801], [7.244, 10.468, 6.123], [8.555, 5.945, 5.353], [9.135, 7.288, 6.073], [2.759, 5.752, 12.088], [5.666, 2.484, 8.772], [8.223, 7.359, 7.432], [0.26, 7.228, 6.25], [1.817, 6.752, 6.286], [8.934, 8.699, 5.271], [0.804, 2.874, 15.191], [0.736, 1.551, 23.116], [4.818, 4.929, 19.355], [3.33, 3.301, 22.031], [9.719, 8.715, 18.914], [8.579, 6.801, 22.008], [1.24, 3.632, 16.55], [2.214, 5.05, 21.736], [5.973, 6.806, 19.422], [7.459, 5.052, 21.724], [2.319, 3.109, 18.236], [4.701, 3.305, 23.505], [7.143, 10.295, 23.541], [5.995, 1.549, 23.128], [8.038, 5.893, 15.729], [3.331, 6.803, 22.029], [5.993, 5.366, 15.464], [8.577, 10.301, 22.007], [1.888, 3.298, 23.552], [9.739, 7.832, 15.132], [1.15, 8.492, 18.698], [4.958, 10.288, 12.611], [5.996, 5.051, 23.125], [9.946, 3.3, 23.483], [0.74, 5.048, 23.118], [2.365, 10.217, 14.95], [9.298, 1.925, 17.67], [0.573, 5.967, 18.147], [4.741, 1.557, 21.546], [4.741, 8.551, 21.544], [7.144, 6.801, 23.539], [1.886, 6.801, 23.545], [0.786, 3.531, 19.478], [7.46, 8.55, 21.72], [9.988, 1.554, 21.526], [5.91, 3.094, 19.269], [8.792, 3.247, 19.926], [9.988, 8.555, 21.528], [5.981, 4.966, 17.524], [3.737, 1.672, 17.725], [5.997, 8.548, 23.123], [7.368, 6.495, 18.026], [7.144, 3.302, 23.541], [0.74, 8.552, 23.116], [3.472, 6.778, 19.923], [3.329, 10.304, 22.028], [4.7, 10.304, 23.5], [1.329, 1.304, 18.553], [1.885, 10.302, 23.549], [2.378, 6.919, 18.204], [8.868, 6.861, 19.74], [4.783, 1.378, 19.442], [3.559, 10.262, 19.951], [9.947, 6.802, 23.482], [4.7, 6.802, 23.504], [3.289, 4.989, 18.057], [4.884, 8.678, 19.442], [3.728, 8.475, 17.874], [5.291, 8.356, 13.365], [8.649, 4.864, 17.907], [9.904, 4.982, 19.448], [8.577, 3.302, 22.008], [10.144, 1.721, 19.495], [2.212, 1.553, 21.733], [9.988, 5.049, 21.53], [4.035, 5.431, 15.066], [2.215, 8.555, 21.735], [4.738, 5.056, 21.545], [5.948, 10.314, 19.02], [9.944, 10.307, 23.482], [7.459, 1.55, 21.73], [9.145, 10.39, 19.802], [7.749, 7.942, 15.388], [6.392, 6.826, 14.002], [0.93, 8.584, 13.874], [3.507, 3.252, 19.934], [6.173, 7.294, 16.549], [6.512, 3.347, 15.317], [8.394, 8.136, 17.465], [1.213, 4.147, 12.543], [8.138, 0.855, 15.692], [6.65, 9.413, 14.415], [3.012, 0.933, 13.29], [5.856, 10.16, 10.428], [7.309, 3.027, 17.513], [2.169, 7.106, 16.18], [5.072, 2.768, 12.85], [2.244, 10.167, 17.27], [3.443, 7.769, 13.95], [6.753, 1.418, 14.034], [10.25, 3.846, 14.414], [10.183, 10.007, 17.173], [10.312, 5.737, 15.924]]}, "notes_on_the_results": {"known_limit": "Where our DFT code holds a lanthanide's 4f shell in the core, it uses pslibrary's PAW files with an added f projector. That projector was set by agreement with VASP, so a repeat in VASP isn't wholly independent. "}, "run_times": ["melt and quench of 2 cells with the learned potential PET-MAD, 64 runs (164 atoms): 1,916 to 7,999 s each on 4 vCPUs (AMD EPYC, Intel Xeon).", "r²SCAN relaxation in VASP, 128 runs (164 atoms): 861 to 7,116 s each on 16 vCPUs (AMD EPYC, Intel Xeon).", "HSE06 single point in VASP, 4 runs (164 atoms): 1,146 to 2,007 s each on 16 vCPUs (AMD EPYC)."]}